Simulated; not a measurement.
{"formula": "SrSnTeO6", "space_group": "P312", "property": "point defect", "of": {"defect": "Al on Sn's site"}, "method": {"name": "r²SCAN supercell at one k-point, searched from several starting structures in PBEsol, relaxed in VASP, given its energies by single points in our DFT code, corrected for its size, and set against HSE06's band edges", "program": "VASP 6.6.1 for the supercells' structures, with our DFT code for their energies, our DFT code for the band edges and the permittivity, and pydefect 0.10.1 for the correction", "known_error": "Twenty-four acceptors' levels were 0.26 eV from measured ones on average, and mostly too deep, and localised holes were up to 0.8 eV too deep; formation energies were 0.5 eV off for Schottky and Frenkel pairs, nearly all in halides, and a like calculation of neutral oxygen vacancies was 0.8 eV off. All those tests but the oxygen vacancies' had VASP's energies for the supercells, and not our DFT code's. The cells weren't relaxed again in our DFT code, which would usually change the energies only slightly. A capture's relaxation and emission peak are more sensitive to that."}, "notes": ["Charges from +3 to −1 were calculated, in a supercell of 72 atoms whose images lie 10.6 Å apart. There, at one mean-value k-point, away from Γ, VASP relaxed 18 defect structures with PBEsol, and then, with r²SCAN, the best at each charge that the defect held. A relaxation stops, often at its first step in the second functional, once it is predicted to gain under 4 meV more in the first or 8 meV in the second, and that gain is counted. One that runs out of steps may have up to 50 meV left. The size correction (after Kumagai and Oba) uses a static permittivity of 7.1 to 9.5 by axis.", "The remaining notes are on the crystal's structure and ground state.", "The gap in r²SCAN is typically 20 to 30% too narrow, by our tests."], "caution": "Some of these results are doubtful; see the notes after them.", "structure": {"cell": {"a": 5.319, "c": 5.368}, "sites": [["Sr", "1a", 0, 0, 0], ["Sn", "1d", "1/3", "2/3", 0.5], ["Te", "1f", "2/3", "1/3", 0.5], ["O", "6l", 0.3847, 0.0186, 0.705]], "relaxed_in": "r²SCAN", "starting_structure": "a calculated one, made by putting other elements into a structure from the Materials Project or the Crystallography Open Database and relaxing it with the learned potential PET-OMat"}, "values": {"host_band_gap_eV": 4.59, "stable_charges": [0, -1], "further_charges_may_be_stable": true, "transition_levels": [{"charges": "0/-1", "above_valence_band_eV": 1.86, "below_conduction_band_eV": 2.73, "kind": "hole localised at the defect"}], "formation_energy_with_fermi_level_at_valence_band_top_eV": {"0": 1.38, "-1": 3.24}, "formation_energy_with_fermi_level_in_mid_gap_eV": 0.94, "growth_for_these_energies": {"favours_the_defect": "most", "chemical_potentials_from_elements_at_0_K_eV": {"Al": -6.63, "Sn": -3.66}, "in_equilibrium_with": ["O₂ gas at 1000 K and 1 bar", "solid SrTeO₄ from the Materials Project", "solid SrAl₁₂O₁₉ from the Materials Project", "solid Al₂TeO₆ (structure by analogy)"]}, "unpaired_electrons": {"0": 1, "-1": 0}, "capture_of_a_carrier": {"charge_before": 0, "captures": "electron", "zero_phonon_line_eV": 2.73, "relaxation_energy_eV": 1.71, "mean_phonon_energy_meV": 66, "huang_rhys_factor": 25.8, "classical_barrier_to_nonradiative_capture_eV": 0.16, "emission_peak_if_radiative_eV": 1.03, "emission_width_at_300_K_eV": 0.85}}, "ground_state": {"method": "r²SCAN", "program": "our DFT code", "energy_above_hull_meV_per_atom": 0, "magnetic_order": "none"}, "notes_on_the_results": {"notes": ["Aligned by the mean electrostatic potential, HSE06's valence-band top lies 0.84 eV below r²SCAN's, and its conduction-band bottom 0.29 eV above r²SCAN's, whose gap is 3.46 eV with the supercell's settings. These values leave out spin–orbit coupling, which hardly changes the ground state's gap. Unless it is said below, a deep level stays put while those edges move, so its depth changes by that edge's shift.", "The formation energies and levels are from single points in our DFT code with r²SCAN, at the same k-point, on the structures that VASP relaxed: the perfect cell's and the defect's at charges of +3, +2, +1, 0 and −1, and also as the trapped hole distorts it. The elements' energies are our DFT code's too, as the chemical potentials are. The structures, the spins, the orbitals that decide which states count and the relaxation that follows a capture are VASP's. So are r²SCAN's own gap and band edges above, and the energy by which the perfect crystal traps a carrier, which therefore compares only roughly with the energies here.", "At the level (0/−1) the hole is localised on a pair of O that were 2.47 Å apart. Its energy is taken from the orbital that it empties, in the distorted cell with that orbital filled, since r²SCAN would spread it out, and moves with the valence-band top from r²SCAN to HSE06. It isn't known whether the defect can turn positive, since no starting structure put a second hole into the first one's distortion.", "At a charge of −1, it has 6 O at 1.94 Å, where Sn had 6 O at 2.07 Å. At a charge of 0 the defect has the localised hole. It is shared by two O, which close from 2.47 to 2.19 Å and hold 47% of its orbital each.", "At a charge of 0 the defect can capture an electron from the conduction-band bottom, which frees 2.73 eV. The atoms then move, by 2.8 amu^½ Å in mass-weighted distance, and give 1.71 eV to phonons, so the emission peaks at 1.03 eV. Of that relaxation, 0.39 eV is the correction for the cell's size, mostly for the ions' polarisation beyond it. The motion and its forces are only those within the cell. By the forces that set off that motion, the phonons' mean energy is 66 meV, and so the Huang–Rhys factor is 26. That makes the band 0.79 eV wide at half its height in the cold, and 0.85 eV at 300 K. The two states' parabolas cross 0.16 eV up, which is the classical barrier to capture without light. Any error in HSE06's gap passes into these energies. Stiff modes rule the phonons' mean energy, so the Huang–Rhys factor is a lower bound. The electron is taken from its band's edge, though by this method it first traps itself in this crystal, by perhaps 0.21 eV, which would lower the zero-phonon line by as much. In our tests in GaN, this method's emission peaks were 0.15 to 0.9 eV too low.", "These further numbers aren't settled. A state at a charge of +1 isn't counted, since this method can't put a further, loosely held hole on the same footing as the trapped first one. If it is counted, then by r²SCAN's own states, at +3, +2, +1, 0 and −1, without the trapped one, (+1/0) lies 0.79 eV above the valence-band top.", "By this method a hole also traps itself in the perfect crystal, by 0.77 eV, so no more than the rest of its depth binds it to the defect.", "O₂ is taken as no richer than at 1000 K and 1 bar, and all else is at 0 K. With the Fermi level less than 1.36 eV below the conduction-band bottom its energy is below zero, so it would form until it had pushed the Fermi level back.", "Only the nearest neighbours are listed, so longer bonds may be left out. HSE06 often makes so wide a gap too narrow, by a few tenths of an eV or, in the widest, by over 2 eV, so levels may lie further from one edge or both than is given, and one just inside the true gap may be missed. The edges' error also passes into the formation energies of charged states, and of those with a shallow or localised carrier."]}, "run_times": {"this_property": ["Our DFT code, r²SCAN single point, 8 runs: from 8 s (9 atoms, 81 k-points) to 2.8 min (72 atoms, 1 k-point, spin-polarised) on 4 vCPUs, summing to 11 min.", "Our DFT code, HSE06 single point with band energies (9 atoms, 4×4×4 k-mesh, bands at 1 k-point): 14 s on 16 vCPUs (Intel Xeon).", "Our DFT code, r²SCAN single point with band energies, 2 runs (9 atoms, 6×6×6 k-mesh): 16 s (bands at 4 k-points) and 26 s (bands at 18 k-points) on 4 vCPUs (Intel Xeon).", "Our DFT code, r²SCAN DFPT Γ-point phonons, permittivity and Born charges with their ground state (9 atoms, 81 k-points, further k-points of its own for the field's response): 53 s on 4 vCPUs (Intel Xeon 6975P-C).", "pydefect, finite-size charge corrections, 28 runs: 2 to 4 s each on 4 vCPUs (AMD EPYC), summing to 72 s.", "Its runs, timed or not, include those on the perfect crystal, and any on an element, but not those behind its hull of competing phases."]}}